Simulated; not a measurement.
{"formula": "CrBO3", "space_group": "R-3c", "property": "magnetic ground state among collinear orders", "method": {"name": "r²SCAN+U (U = 1 eV on Cr)", "program": "dft", "known_error": "On oxides and halides with a U in our tests, it told rightly whether a magnet has a net moment or is an antiferromagnet in 158 of 184, missed measured ordered moments by 0.3 μB on average, and gave an order to 10 of 11 that really have none."}, "notes": ["The moments are spins alone, and a site's is that within a sphere whose radius is about 0.4 of its atom's shortest bond.", "In our tests on oxides, the gap in r²SCAN with a U missed measured ones by 0.5 eV on average, and was about as often too wide as too narrow."], "caution": "Some of these results are doubtful; see the notes after them.", "values": {"magnetic_order": "ferromagnetic", "kind_of_order_is_decided_in_this_method": false, "net_moment_μB_per_formula_unit": 3.0, "magnetisation_T": 0.81, "site_moments_μB": {"Cr": 2.49}, "list_of_orders": [{"order": "parallel spins", "energy_meV_per_magnetic_atom": 0}, {"order": "spins opposed in 2/3 of the Cr–Cr pairs at 3.56 Å and 2/3 at 5.45 Å", "energy_meV_per_magnetic_atom": 0.0}, {"order": "spins opposed in 2/3 of the Cr–Cr pairs at 3.56 Å and 1/3 at 5.45 Å", "energy_meV_per_magnetic_atom": 0.8}, {"order": "spins opposed in half of the Cr–Cr pairs at 3.56 Å and 1/3 at 5.45 Å", "energy_meV_per_magnetic_atom": 1.1}, {"order": "spins opposed in all of the Cr–Cr pairs at 3.56 Å and none at 5.45 Å", "energy_meV_per_magnetic_atom": 2.9}]}, "structure": {"cell": {"a": 4.585, "c": 14.306}, "sites": [["Cr", "6b", 0, 0, 0], ["B", "6a", 0, 0, 0.25], ["O", "18e", 0.3, 0, 0.25]], "relaxed_in": "r²SCAN+U (U = 1 eV on Cr)", "starting_structure": "a measured one from the Crystallography Open Database"}, "measured": ["The measured magnetic order is antiferromagnetic, at low temperature (quoted by Kuzmin et al., Materials, 2023).", "A real order can be non-collinear, or repeat over a longer distance than any of the few arrangements that are calculated."], "ground_state": {"method": "r²SCAN+U", "program": "dft", "energy_above_hull_meV_per_atom": 0}, "notes_on_the_results": {"notes": ["By their coarse meshes of k-points, the list's energies can be several meV off.", "The magnetic order is undecided, since the lowest states are too close to rank with confidence. One of them has opposed spins and no net moment, and the values are for another.", "This is the lowest state found from eight collinear starts. The list's distances and energies, per Cr, are from rougher runs with fewer k-points, on the structure relaxed from parallel spins. With the full k-points, and relaxed only where that promised a gain, the best other state lies within 0.1 meV per Cr of it. The gap depends on the order: in r²SCAN+U and on the same k-points, another state, with opposed spins and no net moment, has a gap that is 0.26 eV wider. In the rougher runs, an opposed order at +0.8 meV per Cr has a gap in r²SCAN+U that is 0.47 eV wider than parallel spins'. The list leaves out further states, from +1.3 up."]}}